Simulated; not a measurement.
{"formula": "Na3LiSe2", "space_group": "P-4m2", "property": "band gap", "method": {"name": "HSE06, without phonons or spin–orbit coupling, but for the values that name the coupling", "program": "dft", "known_error": "In our tests on 150 semiconductors to which it gave 1 to 4 eV, HSE06 missed the measured gap by 0.3 eV on average, and was up to about 1 eV too narrow in ionic ones."}, "notes": ["The change that spin–orbit coupling makes to the gap is from HSE06 made self-consistent with it.", "In our tests on 16 gaps under 4 eV, HSE06 with the coupling was 0.2 eV narrower than measured on average, and it can be 1 eV narrower in an ionic crystal."], "structure": {"cell": {"a": 4.68, "c": 6.62}, "sites": [["Na", "1a", 0, 0, 0], ["Na", "1b", 0.5, 0.5, 0], ["Na", "1c", 0.5, 0.5, 0.5], ["Li", "1d", 0, 0, 0.5], ["Se", "2g", 0, 0.5, 0.2626]], "relaxed_in": "r²SCAN", "starting_structure": "a calculated one from the Open Quantum Materials Database"}, "values": {"band_gap_eV": 3.21, "gap_type": "direct", "valence_top_at": "Γ", "conduction_bottom_at": "Γ", "least_direct_gap_eV": 3.21, "band_gap_with_spin_orbit_eV": 3.08, "least_direct_gap_with_spin_orbit_eV": 3.08}, "ground_state": {"method": "r²SCAN", "program": "dft", "energy_above_hull_meV_per_atom": 41, "band_gap_eV": 2.88, "magnetic_order": "none"}, "run_times": {"this_property": ["HSE06 single point (6 atoms, 64 k-points): 9 s on 16 vCPUs (Intel Xeon).", "r²SCAN+SOC single point with band energies (6 atoms, 36 k-points, with a search for the band edges over many further k-points): 4 s on 16 vCPUs (Intel Xeon).", "HSE06+SOC single point (6 atoms, 64 k-points): 60 s on 16 vCPUs (Intel Xeon).", "Together these used 19 vCPU-minutes."]}}